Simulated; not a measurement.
{"formula": "Th4GeAsSe2", "space_group": "P2/m", "property": "relaxed structure and formation energy", "method": {"name": "r²SCAN+rVV10", "program": "our DFT code"}, "notes": ["A learned potential took the relaxation's first steps, and DFT finished it. No distortion of lower symmetry was looked for, except any that an order of spins or orbitals brings, so the crystal may be unstable against one.", "The values with spin–orbit coupling rest on a further run, with no atom moved. All the others leave it out. In our tests on ThN and ThTe, the coupling raised the formation energy by 0.01 eV per atom in our DFT code, but by 0.06 and 0.03 in VASP.", "The hull is built from a list of measured and predicted phases of these elements, in the same method. Most of those were relaxed by a learned potential and then loosely by DFT, which in a few left the potential's cell as it was.", "In our tests the cohesive energies of Th to Cm missed by up to 1 eV per atom.", "The states at the Fermi level are averaged over about 0.1 eV.", "A label such as Th1 counts that element's sites, in the structure's order.", "Our list of phases has no other structure of this formula, so none was compared.", "Thorium has no stable isotope, so this crystal is radioactive."], "values": {"formation_energy_eV_per_atom": -1.551, "energy_above_hull_meV_per_atom": 0, "cohesive_energy_eV_per_atom": 6.29, "band_gap_eV": 0.0, "states_at_fermi_level_per_eV_per_atom": 0.62, "unenhanced_sommerfeld_coefficient_mJ_per_K2_per_mol_of_atoms": 1.46, "density_g_per_cm3": 9.55, "volume_Å3_per_atom": 26.81, "magnetic_order": "none", "formation_energy_with_spin_orbit_eV_per_atom": -1.545, "band_gap_with_spin_orbit_eV": 0.0, "states_at_fermi_level_with_spin_orbit_per_eV_per_atom": 0.63, "dimensions_of_bonding": 3, "is_polar": false, "nearest_neighbours_Å": {"Th–Ge": 2.95, "Th–As": 2.97, "Th–Se": 3.02}, "neighbours": {"Th1": "1 Ge at 2.95 Å, 2 As at 2.97 Å and 3 Se (2 at 3.02 and 1 at 3.03 Å)", "Th2": "2 Ge at 2.96 Å, 1 As at 2.97 Å and 3 Se (1 at 3.02 and 2 at 3.03 Å) [ThAsSe₃, with angles of 89 and 178°]", "Ge": "6 Th (2 at 2.95 and 4 at 2.96 Å) [octahedron]", "As": "6 Th at 2.97 Å", "Se1": "6 Th at 3.02 Å", "Se2": "6 Th at 3.03 Å"}, "lowest_mixture_of_other_formulas": [{"formula": "Th2AsSe", "space_group": "R-3m", "share_of_atoms": 0.5, "formation_energy_eV_per_atom": -1.696, "structure_is_from": "Alexandria"}, {"formula": "Th2GeSe", "space_group": "R-3m", "share_of_atoms": 0.5, "formation_energy_eV_per_atom": -1.399, "structure_is_from": "Alexandria"}], "energy_above_that_mixture_meV_per_atom": -4}, "structure": {"cell": {"a": 7.296, "b": 4.247, "c": 7.35, "beta": 109.65}, "sites": [["Th", "2m", 0.2419, 0, 0.7487], ["Th", "2n", 0.2413, 0.5, 0.2457], ["Ge", "1a", 0, 0, 0], ["As", "1f", 0, 0.5, 0.5], ["Se", "1e", 0.5, 0.5, 0], ["Se", "1g", 0.5, 0, 0.5]], "relaxed_in": "r²SCAN+rVV10", "before_relaxation": {"source": "a calculated one from the Alexandria database", "space_group": "P2/m", "cell": {"a": 7.319, "b": 4.268, "c": 7.382, "beta": 109.79}, "sites": [["Th", "2m", 0.2428, 0, 0.7488], ["Th", "2n", 0.2425, 0.5, 0.2466], ["Ge", "1a", 0, 0, 0], ["As", "1f", 0, 0.5, 0.5], ["Se", "1e", 0.5, 0.5, 0], ["Se", "1g", 0.5, 0, 0.5]]}}, "notes_on_the_results": {"notes": ["Through its 2 As and 3 Se, Th1 shares edges with 8 Th, and corners with 9 Th (Th–As/Se–Th 88 to 180°). Through its 1 As and 3 Se, Th2 shares edges with 5 Th, and corners with 10 Th (Th–As/Se–Th 88 to 180°). That count leaves out Ge.", "The formation energy is relative to fcc Th, diamond Ge, grey As and trigonal Se.", "No lower state came from starting with parallel or opposed spins."], "on_the_method": {"known_error": "On compounds with a large volume per atom in our tests, it missed measured formation enthalpies by 0.06 eV per atom and volumes by 1.7% on average. Its competing phases and elements may have used any of our builds. Put on one zero, their energies agreed within 0.13 meV per atom in nine of ten, but about one magnetic run in fifty ended in another state."}}, "run_times": {"relaxation_and_ground_state": ["The learned potential PET-MAD, first guess at the structure, which DFT may not use (8 atoms): 15 s on 4 vCPUs (AMD EPYC).", "Our DFT code, r²SCAN+rVV10 single point, 3 runs (8 atoms): from 22 s (144 k-points, light settings) to 24 s (48 k-points, spin-polarised) on 4 vCPUs (Intel Xeon), summing to 69 s.", "Our DFT code, r²SCAN+rVV10 single point, 9 runs: from 7 s to 17 s (both of those: 8 atoms, 144 k-points, spin-polarised, light settings) on 16 vCPUs (Intel Xeon), summing to 1.9 min.", "Our DFT code, r²SCAN+rVV10 relaxation, 2 runs (8 atoms): 17 s (168 k-points, 5 steps) and 28 s (420 k-points, 4 steps) on 16 vCPUs (Intel Xeon).", "Our DFT code, r²SCAN+rVV10 single point with band energies (8 atoms, 224 k-points, bands at 299 k-points): 16 s on 16 vCPUs (Intel Xeon).", "Our DFT code, r²SCAN+rVV10 single point with density of states (8 atoms, 96 k-points, 768-point k-mesh for the density of states): 17 s on 16 vCPUs (Intel Xeon).", "Our DFT code, r²SCAN+rVV10+SOC single point with density of states (8 atoms, 96 k-points, 768-point k-mesh for the density of states): 55 s on 16 vCPUs (Intel Xeon).", "Together these used 71 vCPU-minutes."]}}